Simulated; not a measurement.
{"formula": "ThTe3", "space_group": "Cmcm", "property": "spin–orbit splittings at the band edges", "method": {"name": "r²SCAN with spin–orbit coupling", "program": "dft", "known_error": "In our tests on 11 semiconductors with no atom heavier than tellurium, r²SCAN's split-off energies were typically 5% under the measured ones (in Carrier and Wei, arXiv:cond-mat/0403409), while its gaps are usually too narrow, and its spin splittings have had only one test against measurement (Sakano et al., arXiv:1205.3005)."}, "notes": ["The bands, and so the gap, were made self-consistent with spin–orbit coupling, with no atom moved.", "The crystal has an inversion, which with time reversal keeps every level twofold, so no band's spins are split.", "Coordinates of k are in the reciprocal axes of the conventional cell."], "caution": "The crystal's structure or ground state is in some doubt; see the notes after the results.", "structure": {"cell": {"a": 6.223, "b": 21.255, "c": 4.411}, "sites": [["Th", "4c", 0, 0.1723, 0.25], ["Te", "4c", 0, 0.7187, 0.25], ["Te", "8g", 0.2221, 0.9152, 0.25]], "relaxed_in": "r²SCAN+rVV10", "starting_structure": "a calculated one from the Alexandria database"}, "values": {"r²SCAN_gap_without_the_coupling_eV": 0.39, "r²SCAN_gap_with_the_coupling_eV": 0.34, "valence_top_at": "Γ", "conduction_bottom_at": "near k = (0.49, 0.01, 0)", "valence_spin_splitting_meV": 0, "valence_spin_splitting_coefficient_α_eV_Å": 0, "conduction_spin_splitting_meV": 0, "conduction_spin_splitting_coefficient_α_eV_Å": 0}, "ground_state": {"method": "r²SCAN+rVV10", "program": "dft", "energy_above_hull_meV_per_atom": 9, "magnetic_order": "none"}, "notes_on_the_results": {"notes": ["Without the coupling, neither edge is a threefold level that lies clear of the other bands, so no split-off energy is given.", "The remaining notes are on the crystal's structure and ground state.", "The crystal lies 9 meV per atom above another structure of this formula, one from the Materials Project in space group P2_1/m.", "In r²SCAN+rVV10, a gap as narrow as this crystal's is often half the real one, or less."]}, "run_times": {"this_property": ["r²SCAN single point, 2 runs (8 atoms): 6 s (36 k-points) and 12 s (168 k-points) on 4 vCPUs (Intel Xeon).", "r²SCAN single point with band energies (8 atoms, 80 k-points, bands at 92 k-points): 13 s on 16 vCPUs (Intel Xeon).", "r²SCAN single point with band energies, 2 runs (8 atoms, 80 k-points): 13 s (bands at 7 k-points) and 22 s (bands at 26 k-points) on 4 vCPUs (Intel Xeon).", "r²SCAN+SOC single point with band energies (8 atoms, 60 k-points, with a search for the band edges over many further k-points): 26 s on 16 vCPUs (Intel Xeon).", "Together these used 14 vCPU-minutes."]}}